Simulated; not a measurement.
{"formula": "PmHTe", "space_group": "P-6m2", "property": "electric field gradients and quadrupole couplings", "method": {"name": "r²SCAN", "program": "our DFT code", "known_error": "In our tests on 74 crystals, 83 quadrupole couplings of various elements lay typically 10% from the measured ones, and within 25% four times in five, though small ones can be far off."}, "notes": ["The gradients are for atoms at rest. Vzz is the tensor's principal value of largest size. A coupling is the size of eQVzz/h, for the isotope's tabulated quadrupole moment Q (Stone, IAEA, INDC(NDS)-0833, 2021).", "Spin–orbit coupling is left out, which can move the gradients at and beside Te. In our tests it moved some heavy elements' by next to nothing, and Bi's in Bi₂Se₃ by over half.", "Our tests had no ²H.", "Any hyperfine field from the 4f moments of Pm is left out.", "The remaining notes are on the crystal's structure and ground state.", "Pm is calculated as trivalent, with its 4f electrons held in the core, so their moment and levels are left out. Its PAW file is pslibrary's, regenerated with an added f projector that was set by agreement with VASP.", "The gap in r²SCAN is typically 20 to 30% too narrow, by our tests.", "With spin–orbit coupling a gap in r²SCAN is usually too narrow, so it needn't be nearer the real one than the gap without.", "The ground state's values with spin–orbit coupling are our DFT code's without it, plus the changes that VASP finds in r²SCAN, since our DFT code can't add it with our PAW files that hold 4f electrons in the core."], "caution": "The crystal's structure or ground state is in some doubt; see the notes after the results.", "structure": {"cell": {"a": 4.113, "c": 4.324}, "sites": [["Pm", "1a", 0, 0, 0], ["H", "1c", "1/3", "2/3", 0], ["Te", "1f", "2/3", "1/3", 0.5]], "relaxed_in": "r²SCAN", "starting_structure": "a calculated one from the Alexandria database"}, "values": {"sites": {"Pm": {"Vzz_1e21_V_per_m2": null}, "H": {"Vzz_1e21_V_per_m2": -0.36, "asymmetry": 0.0, "Vzz_axis": "along c", "isotope": "2H", "quadrupole_coupling_size_MHz": 0.025, "highest_NQR_line_MHz": 0.019}, "Te": {"Vzz_1e21_V_per_m2": 7.73, "asymmetry": 0.0}}}, "ground_state": {"method": "r²SCAN", "program": "our DFT code", "energy_above_hull_meV_per_atom": 0, "magnetic_order_without_4f_moments": "none"}, "notes_on_the_results": {"notes": ["In 10²¹ V/m², Vzz comes out as +4.4 (asymmetry 0.00) at Pm. That isn't given as a value, since the 4f electrons are frozen as a round shell, which leaves out their own gradient.", "The remaining notes are on the crystal's structure and ground state.", "The ground state's band edges weren't searched for again with spin–orbit coupling, so its gap with that may be too wide."]}, "run_times": {"this_property": ["Our DFT code, r²SCAN single point with electric field gradients (3 atoms, 9×9×9 k-mesh): 3 s on 4 vCPUs (AMD EPYC)."]}}